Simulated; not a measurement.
{"formula": "Cs3K2YF9", "space_group": "P-3m1", "property": "plasma frequency and Fermi velocity", "method": {"name": "r²SCAN", "program": "The DFT code and BoltzTraP2 26.3.1", "known_error": "In our tests on 28 metals, its plasma frequencies missed the measured ones by 13% in the median and were mostly too high, most of all in the magnets Fe and FeSn, at 1.7 and 2.6 times the measured."}, "notes": ["BoltzTraP2 interpolated the bands from 210 irreducible k-points. The sums over the Fermi surface are at 300 K, without spin–orbit coupling. The plasma frequency is Drude's, unscreened. All electrons are taken to have one mean free path λ, which isn't calculated. Correlations that make electrons heavier are left out.", "These are the figures of the magnetic order that is given, and can change much with that order.", "The remaining notes are on the crystal's structure and ground state.", "r²SCAN can give a metal moments that are too large, or that the real one lacks, and can choose the wrong order."], "caution": "Some of these results are doubtful; see the notes after them.", "structure": {"cell": {"a": 6.682, "c": 8.518}, "sites": [["Cs", "1a", 0, 0, 0], ["Cs", "2d", "1/3", "2/3", 0.3181], ["K", "2d", "1/3", "2/3", 0.8059], ["Y", "1b", 0, 0, 0.5], ["F", "3e", 0.5, 0, 0], ["F", "6i", 0.1518, 0.8482, 0.6479]], "relaxed_in": "r²SCAN", "starting_structure": "a calculated one from the Alexandria database"}, "values": {"plasma_frequency_eV": 0.38, "rms_fermi_velocity_1e5_m_per_s": 0.45, "resistivity_times_mean_free_path_1e-16_ohm_m2": 200, "lowest_plasma_frequency_eV": 0.1, "highest_plasma_frequency_eV": 0.46, "resistivity_times_mean_free_path_along_best_axis_1e-16_ohm_m2": 140, "resistivity_times_mean_free_path_along_worst_axis_1e-16_ohm_m2": null, "spin_polarisation_of_current_percent": -100}, "ground_state": {"method": "r²SCAN", "program": "dft", "energy_above_hull_meV_per_atom": 64, "magnetic_order": "ferromagnetic", "kind_of_order_is_decided_in_this_method": false}, "notes_on_the_results": {"notes": ["The plasma frequency is 0.46 eV in the ab plane and 0.10 along c, with a root mean square of 0.38.", "The resistivity times λ is 140 × 10⁻¹⁶ Ω m² in the ab plane and 1400 along c, with a harmonic mean of 200. A product of over 999 isn't given as a value, since it is only rough, and the k-mesh's noise can make it far too low.", "The mean plasma frequency is 0.00 eV for the majority spin and 0.38 eV for the minority spin, which add in squares. In these sums the two spins have 0.00 and 0.58 states per eV and atom. With one relaxation time, the current's spin polarisation is 100%, in favour of the minority spin.", "A plasma frequency under 0.2 eV may be mostly the k-mesh's noise.", "The remaining notes are on the crystal's structure and ground state.", "The magnetic order is undecided, since the lowest states are too close to rank with confidence.", "The ground state's Fermi level lies less than 0.1 eV below a gap of about 7.1 eV, with 1 hole between them for every 15 atoms. The crystal's carriers and moments are those of holes in its anions' p bands. A functional without exact exchange spreads such holes too far, and so can a hybrid on the same symmetric structure. A real crystal would probably trap them, on single anions or in bonds between two, and not be a magnetic metal."]}, "run_times": {"this_property": ["r²SCAN single point with band energies, 5 runs (15 atoms, 288 k-points, spin-polarised): from 22 s (bands at 38 k-points) to 81 s (bands at 320 k-points) on 16 vCPUs (Intel Xeon), summing to 4.3 min.", "BoltzTraP2, band interpolation and Boltzmann transport, 3 runs (15 atoms, 16 bands): from 4 s (38 irreducible k-points) to 6 s (94 irreducible k-points) on 4 vCPUs (AMD EPYC), summing to 14 s.", "Together these used 70 vCPU-minutes."]}}